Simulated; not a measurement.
{"formula": "YNi2In3", "space_group": "P6/mmm", "property": "optical response and colour of a metal", "method": {"name": "r²SCAN", "program": "dft", "known_error": "In our tests on 21 metals, its reflectance near 633 nm missed the measured one by 4 percentage points in the median, but by 19 to 28 in copper, TiN and AuAl₂, and in an earlier test by 38 in VN."}, "notes": ["The spectrum is that of independent particles, without local fields or spin–orbit coupling. The free electrons' damping isn't calculated, but taken as 0.1 eV. The transitions between bands are smeared by 0.1 eV, and their lifetimes, which would smooth peaks and dips, are left out.", "A reflectance is a flat surface's at normal incidence, and the colour is that of its mirror reflection in daylight. They and ε are means over polarisations. The film is free-standing and has that mean ε, and the sunlight is AM1.5G. The sphere is far smaller than the wavelength, and a value for a range is a mean over photon energy. The dip is the lowest clear local minimum from 390 to 750 nm, and its place is only rough.", "The lowest plasmon is taken as the first energy at which ε₁ rises through zero with an ε₂ under 2, or under 5 if that zero is sharp. The strongest peak of energy loss can lie far higher. Over 8 eV ε₁ often grazes zero, so the plasmon can be many eV wide, and another zero could have counted. Its energy hasn't been tested against measurement."], "caution": "The crystal's structure or ground state is in some doubt; see the notes after the results.", "structure": {"cell": {"a": 5.72, "c": 4.119}, "sites": [["Y", "1a", 0, 0, 0], ["Ni", "2c", "1/3", "2/3", 0], ["In", "3g", 0.5, 0, 0.5]], "relaxed_in": "r²SCAN", "starting_structure": "a guess, made by putting other elements into a structure that a learned potential had relaxed, and scaling its cell"}, "values": {"unscreened_plasma_energy_of_free_electrons_eV": 5.01, "least_unscreened_plasma_energy_over_polarisations_eV": 4.93, "polarisation_of_plasmon_and_onset": "none, as they are those of the mean ε", "lowest_plasmon_eV": 12.85, "interband_onset_eV": null, "reflectance_percent": {"450 nm": 50, "550 nm": 50, "633 nm": 47, "650 nm": 47}, "permittivity_at_633_nm": {"ε1": 4.3, "ε2": 17}, "dip_in_reflectance": {"wavelength_nm": 740, "reflectance_percent": 43}, "interband_ε2": {"0.5 eV": 49, "0.75 eV": 18, "1 eV": 12, "1.25 eV": 10, "1.5 eV": 12, "2 eV": 16, "3 eV": 12, "5 eV": 9.4}, "colour_CIELAB": {"L*": 75, "a*": -4, "b*": -1, "C*": 4}, "sunlight_absorbed_by_an_opaque_piece_percent": 44, "daylight_through_a_10_nm_film_percent": 25, "width_of_hyperbolic_range_eV": 0.0, "absorption_of_a_small_sphere_in_water_um2_per_um3": {"400 to 700 nm": 16, "700 to 1350 nm": 9.1}, "mean_interband_ε2_from_800_to_2500_nm": 17}, "ground_state": {"method": "r²SCAN", "program": "dft", "energy_above_hull_meV_per_atom": 142, "magnetic_order": "none"}, "notes_on_the_results": {"notes": ["The free electrons' plasma energy is 5.01 eV (4.9 across c and 5.2 along c). The mean ε₁ first rises through zero at 1.45 eV, but with an ε₂ of 13 that is too damped to count as a plasmon. The lowest zero that is sharp, or has little loss, is the plasmon at 12.85 eV.", "Up to 8 eV, the mean ε₂ of the transitions between bands has a local peak of 19 at 2.4 eV. It is already over 1 at 0.3 eV, the lowest energy that is looked at, so no onset is given. A clear window, in which it stays under 1 just above the plasmon, is looked for only where the plasmon lies under 5 eV.", "Between 0.5 and 5 eV, a small sphere of it in water absorbs with its most prominent peak at 1.33 eV, where its cross-section for each volume is 12 μm² per μm³ and ε is −2.2 + 12i for the polarisation that absorbs most. By 5 eV that cross-section has risen further, to 57. The sphere's plasmon needs ε₁ near −3.5 and a small ε₂.", "From 4.10 eV to 4.65 eV, ε₁ is negative for one polarisation and positive for another, and that is the widest of several such stretches. But to count as hyperbolic it has to be larger in size than ε₂ in both, and no such range is 0.05 eV wide. Within that stretch it comes nearest at 4.56 eV, where ε is −3.2 + 11i across c and 1.4 + 11i along c.", "The remaining notes are on the crystal's structure and ground state.", "Another structure of this formula, one built by analogy with a form of YNi₂Al₃, in space group P6/mmm too but with its atoms arranged differently, lies 59 meV per atom below the crystal."]}, "run_times": {"this_property": ["r²SCAN single point with independent-particle optics (6 atoms, 704 k-points, 95 bands, k·p interpolation between the k-points): 63 s on 4 vCPUs (AMD EPYC)."]}}